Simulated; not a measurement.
{"subject": "In₂O₃ with Pb on 3.12% of the In sites (9.5×10²⁰ cm⁻³)", "series": ["Dopants on 3.12% of the In sites of In₂O₃ (9.5×10²⁰ cm⁻³)", "Pb on In in In₂O₃"], "host": {"name": "In₂O₃", "space_group": "Ia-3", "conventional_vectors_ang": {"a": [0.0, 0.0, -10.157], "b": [0.0, 10.157, 0.0], "c": [10.157, 0.0, 0.0]}, "about": "Its lattice was relaxed beforehand in our DFT code, with r²SCAN.", "conduction_edge_at": "Γ", "valence_edge_at": "0.19 of the way from Γ to H"}, "cell": {"about": "One neutral dopant in a periodic cell with the undoped lattice, so the dopants form an ordered array, all of them substitutional, with no pairs, clusters or compensating defects. It doesn't show whether so much can be dissolved, or how much of it would be active in a real sample. In particular, one neutral dopant can't form a negative DX centre by taking another's electron.", "formula": "In31O48Pb", "nearest_dopants_apart_ang": 10.2, "vectors_ang": [[10.157, 0.0, 0.0], [0.0, 10.157, 0.0], [0.0, 0.0, 10.157]]}, "structure": {"method": "r²SCAN in VASP 6.6.1 (our patched build), on a k-mesh of 3×3×3, through Γ, with our own optimiser. PBEsol first relaxed 12 starts with no symmetry in a cell of 80 atoms: the dopant on each of the 2 distinct sites, and on the best one or two, with its neighbours moved out or in, with a bond broken in either of two ways, and shaken. r²SCAN then relaxed the lowest few there, each with the symmetry that it nearly had, and the best once more with no symmetry and a bond stretched. A form with less symmetry is taken only if it's lower by about 0.03 eV. In r²SCAN, a dopant whose valence differs from the replaced atom's began with a moment, and unless one is given lost it, or was lower without it. A hybrid's own relaxation, which wasn't run, might trap a carrier that this leaves free.", "site": "In 24d, beside 6 O", "point_group": "2", "keeps_the_site's_symmetry": true, "dopant's_move_ang": 0.02, "bonds_ang": ["O 2.189", "O 2.189", "O 2.262", "O 2.262", "O 2.293", "O 2.293"], "the_replaced_atom's_bonds_ang": ["O 2.135", "O 2.135", "O 2.205", "O 2.205", "O 2.228", "O 2.228"], "atoms_near_the_dopant_ang": ["Pb 0.000 0.000 0.000", "O -1.569 -1.001 -1.153", "O -1.569 1.000 1.153", "O 0.826 -1.359 1.609", "O 0.826 1.359 -1.609", "O 1.255 -1.475 -1.227", "O 1.255 1.475 1.227", "In 2.232 0.012 2.558", "In 2.232 -0.012 -2.558", "In 2.232 -2.558 0.350", "In 2.232 2.558 -0.350", "In -0.342 -2.224 -2.574", "In -0.342 2.224 2.574", "O 3.548 0.966 -1.115", "O 3.548 -0.966 1.115", "In -2.897 -0.005 -2.564", "In -2.897 0.005 2.564", "In -0.333 -2.895 2.551", "In -0.333 2.895 -2.550", "In -2.893 -2.562 -0.338", "In -2.893 2.562 0.337", "O -1.445 -1.336 3.499", "O -1.445 1.336 -3.499", "O 0.870 -0.977 -3.966", "O 0.870 0.977 3.966"], "other_forms": [{"energy_over_it_eV": 0.04, "site": "In 8b, beside 6 O", "point_group": "-3", "keeps_the_site's_symmetry": true, "dopant's_move_ang": 0.0, "bonds_ang": ["O 2.250", "O 2.250", "O 2.250", "O 2.250", "O 2.250", "O 2.250"]}], "notes": ["Another site or form lies close, and the other methods might prefer it."]}, "lattice_strain": {"method": "r²SCAN in VASP 6.6.1 (our patched build): the doped cell's stress, less the undoped cell's and corrected for the plane waves' cutoff and the forces left on its atoms, over the host's stiffness. This is the strain that would free the cell, to first order, averaged over the dopant's orientations. It includes the free carriers' own effect. The bands below are at the undoped lattice, and the gap's further change is the undoped host's under this strain, in r²SCAN.", "known_error": "Against measured lattices, for 17 dopants in Si, Ge, diamond, GaAs, GaSb and two oxides, the median error in the strain over the dopants' density was 0.25 Å³, or 9%, with every sign right, which passed our check. In those oxides, Nb's in SrTiO₃ was 1% too large, and Sn's in In₂O₃ 37% too small. It has no layered host.", "mean_linear_strain_percent": 0.257, "linear_strain_over_the_dopants'_density_ang3": 2.69, "gap's_further_change_eV": -0.044}, "bands": {"method": "Each method is a self-consistent run in VASP 6.6.1 (our patched build) on the structure above, with a Gaussian smearing of 0.08 eV and no spin–orbit coupling. Our own script unfolds its orbitals by projecting them on the host's Bloch states. A doped cell's band edge is where most of the weight of the host's edge state has gone, so the dopant's own states may lie in the gap beyond it. Where the dopant splits degenerate states, an edge or valley is the mean of those that fold onto one k-point of the cell. Changes are from the same cell with no dopant, and an edge's own shift is against the mean potential at the cores of the host's atoms beyond the dopant's neighbours. A share on an atom is that of the weight within all the atoms' spheres. Carriers count as free where over half of their orbital (or 35%, if that gives a whole number of them) lies on the host's few states nearest the edge, or nearly all on its nearest dozen, and the edge itself holds some. Two filled orbitals that share one such state evenly count as one. The plane waves reach 430 eV, with the PAW files In_d_GW, O_GW and Pb_d_GW. HSE06 takes Pb_d for the dopant. Levels are from the doped cell's valence edge, and their ranges are over the k-points that were run. The dopant's own are the states with over a quarter of their weight on it, within the energies that were looked at. For these levels, an edge that isn't well defined is taken as the undoped cell's, aligned by the potential at the cores, or, in a cell with no free carriers or partly filled band, as its lowest empty level, if that is higher.", "known_error": "Which of a dopant's carriers are bound, and its own levels, weren't checked against measurements, and one dopant in a cell can't be a mixture of charge states. Mo on 6.25% of In₂O₃'s In sites has no free electrons here in HSE06, though measured Mo-doped films have 2 to 5×10²⁰ cm⁻³. In our tests on F in ZnO and Al in Si, a cutoff of 620 eV with finer grids moved the meta-GGAs' change of gap, Fermi level and mass by at most 1%. For Al in 54 atoms of Si, a finer k-mesh moved HSE06's by 3%, 1% and under 1%. The array's shape matters. For 147 dopants in two shapes of cell, scaled to one concentration, r²SCAN's change of gap differed by a median of 0.012 eV (28% of it), and for one in ten by over 0.04 eV, or more than its own size. ", "HSE06, a screened hybrid": {"k_mesh": "2×2×2, shifted off Γ", "spin": "It was started with a moment, and the array's moments are all parallel. An edge's level is the two spins' mean.", "outcome": "The dopant mixes so strongly with the host's conduction band that its electrons are neither clearly free nor clearly bound, so they are given no number, Fermi level or mass.", "moment_bohr_magnetons": {"in_the_dopant's_sphere": 0.22, "in_its_neighbours'": 0.41}, "undoped_gap_eV": 2.587, "conduction_edge": {"note": "It isn't well defined, since the dopant spreads its weight over levels that lie well apart.", "split_in_the_majority_spin_between": [{"shift_eV": -0.557, "weight_percent": 76}, {"shift_eV": 1.065, "weight_percent": 23}]}, "valence_edge": {"shift_eV": -0.016, "weight_kept_percent": 99, "on_the_dopant_percent": 0.3, "minority_spin_over_majority_eV": 0.026}, "gap_between_the_cell's_filled_and_empty_bands_at_the_k_points_run_eV": -0.395, "dopant's_own_levels": [{"shell": "s", "lies": "in the conduction band", "spin": "majority", "mean_eV": 2.7, "range_eV": [2.7, 2.71], "filled_percent": 100, "on_the_dopant_percent": 26}], "energies_looked_at_eV": [-1.1, 6.1], "notes": ["The cell's own gap is negative, as its filled and empty bands overlap."]}, "r²SCAN, a meta-GGA": {"k_mesh": "3×3×3, through Γ", "spin": "It was started with a moment, and the array's moments are all parallel. An edge's level is the two spins' mean.", "outcome": "The dopant mixes so strongly with the host's conduction band that its electrons are neither clearly free nor clearly bound, so they are given no number, Fermi level or mass.", "undoped_gap_eV": 1.647, "gap_change_eV": -0.245, "conduction_edge": {"shift_eV": -0.276, "weight_kept_percent": 87, "on_the_dopant_percent": 9.7, "split_in_the_majority_spin_between": [{"shift_eV": -0.286, "weight_percent": 87}, {"shift_eV": 1.271, "weight_percent": 12}], "minority_spin_over_majority_eV": 0.02}, "valence_edge": {"shift_eV": -0.031, "weight_kept_percent": 99, "on_the_dopant_percent": 0.1, "minority_spin_over_majority_eV": 0.003}}, "TASK, a meta-GGA made for band gaps": {"k_mesh": "3×3×3, through Γ", "spin": "It was started with a moment, and the array's moments are all parallel. An edge's level is the two spins' mean.", "outcome": "The dopant mixes so strongly with the host's conduction band that its electrons are neither clearly free nor clearly bound, so they are given no number, Fermi level or mass.", "moment_bohr_magnetons": {"cell": 0.87, "in_the_dopant's_sphere": 0.28, "in_its_neighbours'": 0.45}, "undoped_gap_eV": 2.672, "conduction_edge": {"note": "It isn't well defined, since the dopant spreads its weight over levels that lie well apart.", "split_in_the_majority_spin_between": [{"shift_eV": -0.559, "weight_percent": 67}, {"shift_eV": 0.777, "weight_percent": 32}]}, "valence_edge": {"shift_eV": -0.008, "weight_kept_percent": 99, "on_the_dopant_percent": 0.4, "minority_spin_over_majority_eV": 0.024}, "gap_between_the_cell's_filled_and_empty_bands_at_the_k_points_run_eV": -0.335, "impurity_bands_in_the_gap": [{"spin": "majority", "mean_eV": 2.58, "range_eV": [2.12, 2.69], "filled_percent": 94, "on_the_dopant_percent": 34, "on_its_neighbours_percent": 44, "can_hold_electrons": 1}], "dopant's_own_levels": [{"shell": "s", "lies": "in the gap", "spin": "majority", "mean_eV": 2.61, "range_eV": [2.45, 2.69], "filled_percent": 93, "on_the_dopant_percent": 34}], "energies_looked_at_eV": [-1.1, 6.2], "notes": ["The cell's own gap is negative, as its filled and empty bands overlap."]}, "LAK, a meta-GGA made for gaps and bonding": {"k_mesh": "3×3×3, through Γ", "spin": "It was started with a moment, and the array's moments are all parallel. An edge's level is the two spins' mean.", "outcome": "The dopant mixes so strongly with the host's conduction band that its electrons are neither clearly free nor clearly bound, so they are given no number, Fermi level or mass.", "moment_bohr_magnetons": {"cell": 0.48, "in_the_dopant's_sphere": 0.14, "in_its_neighbours'": 0.24}, "undoped_gap_eV": 1.913, "conduction_edge": {"note": "It isn't well defined, since the dopant spreads its weight over levels that lie well apart.", "split_in_the_majority_spin_between": [{"shift_eV": -0.345, "weight_percent": 82}, {"shift_eV": 1.115, "weight_percent": 17}]}, "valence_edge": {"shift_eV": -0.027, "weight_kept_percent": 99, "on_the_dopant_percent": 0.1, "minority_spin_over_majority_eV": 0.01}}}, "run_times": ["PBEsol relaxation of a doped cell in VASP, 12 runs (80 atoms): 266 to 812 s each on 8 vCPUs (AMD EPYC, Intel Xeon).", "r²SCAN relaxation of a doped cell in VASP, 4 runs (80 atoms): 2,194 to 10,225 s each on 32 vCPUs (AMD EPYC, Intel Xeon).", "r²SCAN bands of the doped cell in VASP, 2 runs (80 atoms): 2,186 to 3,393 s each on 32 vCPUs (AMD EPYC).", "r²SCAN bands of the undoped cell in VASP (80 atoms): 659 s on 32 vCPUs (AMD EPYC).", "r²SCAN bands of the undoped cell with carriers in a uniform background in VASP (80 atoms): 745 s on 32 vCPUs (AMD EPYC).", "TASK bands of the doped cell in VASP (80 atoms): 6,759 s on 32 vCPUs (AMD EPYC).", "TASK bands of the undoped cell in VASP (80 atoms): 1,019 s on 32 vCPUs (AMD EPYC).", "LAK bands of the doped cell in VASP (80 atoms): 2,546 s on 32 vCPUs (AMD EPYC).", "LAK bands of the undoped cell in VASP (80 atoms): 661 s on 32 vCPUs (Intel Xeon).", "LAK bands of the undoped cell with carriers in a uniform background in VASP (80 atoms): 913 s on 32 vCPUs (AMD EPYC).", "HSE06 bands of the doped cell in VASP (80 atoms): 15,331 s on 32 vCPUs (Intel Xeon).", "HSE06 bands of the undoped cell in VASP (80 atoms): 4,072 s on 32 vCPUs (AMD EPYC).", "HSE06 bands of the undoped cell with carriers in a uniform background in VASP (80 atoms): 5,181 s on 32 vCPUs (Intel Xeon).", "r²SCAN stress of the doped cell in VASP (80 atoms): 4,734 s on 32 vCPUs (Intel Xeon).", "r²SCAN stress of the undoped cell in VASP (80 atoms): 1,470 s on 16 vCPUs (AMD EPYC)."]}